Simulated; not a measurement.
{"formula": "Ti3GaO", "space_group": "Cmcm", "property": "relaxed structure and formation energy", "method": {"name": "r²SCAN", "program": "dft", "known_error": "On compounds other than oxides and halides in our tests, it missed measured formation enthalpies by 0.06 eV per atom and volumes by 1.6% on average. Its competing phases and elements may have used one too. Put on one zero, their energies agreed within 0.13 meV per atom in nine of ten, but about one magnetic run in fifty ended in another state."}, "notes": ["A learned potential took the relaxation's first steps, and DFT finished it. No distortion of lower symmetry was looked for, except any that an order of spins or orbitals brings, so the crystal may be unstable against one.", "The hull is built from a list of measured and predicted phases of these elements, in the same method. Most of those were relaxed by a learned potential and then loosely by DFT, which in a few left the potential's cell as it was.", "In our tests the cohesive energies of 22 transition metals missed by 0.4 eV per atom on average, and a compound carries its elements' errors in proportion.", "The states at the Fermi level are averaged over about 0.1 eV.", "A label such as Ti1 counts that element's sites, in the structure's order.", "The formation energy is relative to ω-Ti (lower in r²SCAN than its usual form), α-Ga and O₂ molecules.", "Our list of phases has no other structure of this formula, so none was compared."], "structure": {"cell": {"a": 3.108, "b": 10.509, "c": 8.219}, "sites": [["Ti", "4c", 0, 0.0429, 0.25], ["Ti", "8f", 0, 0.3696, 0.0422], ["Ga", "4c", 0, 0.7457, 0.25], ["O", "4a", 0, 0, 0]], "relaxed_in": "r²SCAN", "before_relaxation": {"source": "a calculated one, made by putting other elements into a structure from the Materials Project or the Crystallography Open Database and relaxing it with the learned potential PET-OMat", "space_group": "Cmcm", "cell": {"a": 3.124, "b": 10.477, "c": 8.357}, "sites": [["Ti", "4c", 0, 0.0382, 0.25], ["Ti", "8f", 0, 0.369, 0.0386], ["Ga", "4c", 0, 0.7469, 0.25], ["O", "4a", 0, 0, 0]]}}, "values": {"formation_energy_eV_per_atom": -1.455, "energy_above_hull_meV_per_atom": 0, "cohesive_energy_eV_per_atom": 5.4, "band_gap_eV": 0.0, "states_at_fermi_level_per_eV_per_atom": 0.65, "unenhanced_sommerfeld_coefficient_mJ_per_K2_per_mol_of_atoms": 1.54, "density_g_per_cm3": 5.67, "volume_Å3_per_atom": 13.42, "magnetic_order": "none", "dimensions_of_bonding": 3, "is_polar": false, "nearest_neighbours_Å": {"Ti–O": 2.1, "Ti–Ga": 2.64}, "neighbours": {"Ti1": "2 O at 2.10 Å (155° apart), 3 Ga (2 at 2.64 and 1 at 3.12 Å) and 10 Ti (4 at 2.94, 4 at 3.00 and 2 at 3.11 Å)", "Ti2": "2 O at 2.10 Å (95° apart), 3 Ga (2 at 2.65 and 1 at 2.69 Å) and 10 Ti at 2.83 to 3.42 Å", "Ga": "9 Ti (8 at 2.64 to 2.69 and 1 at 3.12 Å) and 2 Ga at 3.11 Å", "O": "6 Ti at 2.10 Å [OTi₆ octahedron, angles 85 to 95°]"}, "lowest_mixture_of_other_formulas": [{"formula": "Ti5Ga3O", "space_group": "P6_3/mcm", "share_of_atoms": 0.6, "formation_energy_eV_per_atom": -1.066, "structure_is_from": "OQMD"}, {"formula": "Ti2O", "space_group": "Pnnm", "share_of_atoms": 0.4, "formation_energy_eV_per_atom": -1.986, "structure_is_by_analogy": true}], "energy_above_that_mixture_meV_per_atom": -21}, "measured": ["Measured: band gap 0 eV (metallic, no gap)."], "notes_on_the_results": {"notes": ["The relaxed crystal is itself among the listed phases, one from OQMD.", "No lower state came from starting with parallel or opposed spins."]}, "run_times": {"relaxation_and_ground_state": ["The learned potential PET-MAD, first guess at the structure, which DFT may not use (10 atoms): 14 s on 4 vCPUs (AMD EPYC).", "r²SCAN single point, 9 runs (10 atoms): from 7 s (80 k-points, spin-polarised) to 31 s (288 k-points, spin-polarised, light settings) on 4 vCPUs (AMD EPYC), summing to 2.8 min.", "r²SCAN single point, 3 runs (spin-polarised, light settings): from 12 s (20 atoms, 144 k-points) to 15 s (10 atoms, 288 k-points) on 16 vCPUs (AMD EPYC), summing to 40 s.", "r²SCAN relaxation (10 atoms, 288 k-points, 7 steps): 9 s on 16 vCPUs (AMD EPYC).", "r²SCAN single point with band energies (10 atoms, 432 k-points, bands at 286 k-points): 8 s on 16 vCPUs (AMD EPYC).", "Together these used 27 vCPU-minutes."]}}